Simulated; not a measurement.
{"formula": "Cu3MnSe4", "space_group": "P-43m", "property": "magnetic moments under pressure", "method": {"name": "r²SCAN, from cells of slightly less and more volume with the shape and atoms relaxed, at 0 K", "program": "dft", "known_error": "In our tests of r²SCAN on three strongly magnetic metals, the net moment's fall with pressure was within 12% of the measured one in two of them, but three times too small in YFe₂, and in 29 crystals whose d ln m/d ln V was 1 or more, another meta-GGA found no magnetic order in half, and typically differed by a factor of two in the rest."}, "notes": ["The remaining notes are on the crystal's structure and ground state.", "Without a U, r²SCAN can turn an insulating sulfide or selenide with moments into a metal, as r²SCAN did GaV₄S₈ in our tests, though most such metals had no gap in HSE06 either.", "r²SCAN can give a metal moments that are too large, or that the real one lacks, and can choose the wrong order."], "caution": "Some of these results are doubtful; see the notes after them.", "structure": {"cell": {"a": 5.583}, "sites": [["Cu", "3c", 0, 0.5, 0.5], ["Mn", "1b", 0.5, 0.5, 0.5], ["Se", "4e", 0.2554, 0.2554, 0.2554]], "relaxed_in": "r²SCAN", "starting_structure": "a calculated one, made by putting other elements into a structure from the Materials Project or the Crystallography Open Database and relaxing it with the learned potential PET-OMat"}, "values": {"log_moment_slope_with_log_volume": -0.43, "hydrostatic_bulk_modulus_GPa": 33.1}, "ground_state": {"method": "r²SCAN", "program": "dft", "energy_above_hull_meV_per_atom": 32, "magnetic_order": "ferromagnetic", "kind_of_order_is_decided_in_this_method": false}, "notes_on_the_results": {"notes": ["With 2% less and more volume (steps of 0.02 in ln V), and the shape and atoms relaxed, in the same magnetic order, the pressure changes by +0.70 and −0.62 GPa, which is a bulk modulus of 33.1 GPa.", "The integral of the spin density's size, which is 0.58 μB per atom, changes by +0.77% when squeezed and by −0.94% when stretched, so d ln m/d ln V is −0.43. The net moment doesn't change.", "Its elastic constants give a hydrostatic bulk modulus of 28.9 GPa instead, so the modulus and any slopes are rough.", "The remaining notes are on the crystal's structure and ground state.", "The magnetic order is undecided, since the lowest states are too close to rank with confidence."]}, "run_times": {"this_property": ["r²SCAN relaxation in a fixed cell, 5 runs (8 atoms, 500 k-points, spin-polarised): from 21 s (1 step) to 49 s (4 steps) on 16 vCPUs (AMD EPYC), summing to 2.5 min."]}}